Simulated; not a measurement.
{"series": "The resistance of the Σ13 (431)[-111] symmetric tilt boundary in cubic conductors", "what_changes": "the conductor, and with it any crystal structure and the boundary's lowest form, such as which element lies on its plane", "about": "These values are gathered from the members' own records, and the series may have further members that aren't given here. A pair of members is compared in the methods that have both. The methods disagree on it if two put it in opposite orders, each by more than any stated margin, and it's otherwise too close to tell if one is within that margin. Signs are counted likewise. A percentage is null where the mean size is within the margin. Agreement between methods doesn't show that they're right.", "quantities": [{"quantity": "the specific resistance at 300 K, in fΩ m²", "methods_and_checks": [{"for": ["Cu (fcc)", "Ag (fcc)", "Al (fcc)", "Mo (bcc)", "Nb (bcc)", "Rh (fcc)"], "about": "Landauer transmission from plane-wave DFT, in r²SCAN, PBEsol and LAK (the meta-GGA of Lebeda, Aschebrock and Kümmel), across one flat, ordered boundary that r²SCAN relaxed from potentials' proposals. The resistance leaves out the perfect crystals' ballistic one. This method missed its lab check. As a share of what measured polycrystals show for each boundary crossed, which is itself uncertain by up to twofold, the median resistance of clean coincidence boundaries was about 90% in Al, 20% in Cu and 20% in Ni. Against less certain measurements it was about 50% in Au and 80% in Mo. Aluminium's coherent twin resisted 9 times as much as in its one measurement, in each of two programs. Earlier studies by this method missed too, as real boundaries in bulk metals resisted more than the calculated ones."}, {"for": ["Al3Sc (L12)", "CoSi2 (fluorite)", "NiAl (CsCl type)", "NiSi2 (fluorite)", "RhAl (CsCl type)", "TiN (rock salt)"], "about": "Landauer transmission from plane-wave DFT, in r²SCAN, PBEsol and LAK (the meta-GGA of Lebeda, Aschebrock and Kümmel), across one flat, ordered boundary that r²SCAN relaxed from potentials' proposals. The resistance leaves out the perfect crystals' ballistic one. We found no usable measurement of the resistance of a boundary or fault in such a compound. On elemental metals' clean boundaries this method missed its lab check, as in earlier studies, since real polycrystals resisted up to several times as much."}, {"for": ["Au (fcc)", "Ir (fcc)", "W (bcc)"], "about": "Landauer transmission from plane-wave DFT, in r²SCAN, PBEsol, LAK (the meta-GGA of Lebeda, Aschebrock and Kümmel) and PBEsol+SOC (with spin–orbit coupling), across one flat, ordered boundary that r²SCAN relaxed from potentials' proposals. The resistance leaves out the perfect crystals' ballistic one. This method missed its lab check. As a share of what measured polycrystals show for each boundary crossed, which is itself uncertain by up to twofold, the median resistance of clean coincidence boundaries was about 90% in Al, 20% in Cu and 20% in Ni. Against less certain measurements it was about 50% in Au and 80% in Mo. Aluminium's coherent twin resisted 9 times as much as in its one measurement, in each of two programs. Earlier studies by this method missed too, as real boundaries in bulk metals resisted more than the calculated ones."}, {"for": ["Co (fcc)", "Ni (fcc)"], "about": "The resistance leaves out the perfect crystals' ballistic one. In a magnet each spin's resistance is found alone, and the two are combined in parallel. This method missed its lab check. As a share of what measured polycrystals show for each boundary crossed, which is itself uncertain by up to twofold, the median resistance of clean coincidence boundaries was about 90% in Al, 20% in Cu and 20% in Ni. Against less certain measurements it was about 50% in Au and 80% in Mo. Aluminium's coherent twin resisted 9 times as much as in its one measurement, in each of two programs. Earlier studies by this method missed too, as real boundaries in bulk metals resisted more than the calculated ones."}, {"for": ["CoAl (CsCl type)"], "about": "The resistance leaves out the perfect crystals' ballistic one. We found no usable measurement of the resistance of a boundary or fault in such a compound. On elemental metals' clean boundaries this method missed its lab check, as in earlier studies, since real polycrystals resisted up to several times as much."}, {"for": ["IrAl (CsCl type)"], "about": "Landauer transmission from plane-wave DFT, in r²SCAN, PBEsol, LAK (the meta-GGA of Lebeda, Aschebrock and Kümmel) and PBEsol+SOC (with spin–orbit coupling), across one flat, ordered boundary that r²SCAN relaxed from potentials' proposals. The resistance leaves out the perfect crystals' ballistic one. We found no usable measurement of the resistance of a boundary or fault in such a compound. On elemental metals' clean boundaries this method missed its lab check, as in earlier studies, since real polycrystals resisted up to several times as much."}, {"for": ["Pd (fcc)", "V (bcc)"], "about": "The resistance leaves out the perfect crystals' ballistic one. This method missed its lab check. As a share of what measured polycrystals show for each boundary crossed, which is itself uncertain by up to twofold, the median resistance of clean coincidence boundaries was about 90% in Al, 20% in Cu and 20% in Ni. Against less certain measurements it was about 50% in Au and 80% in Mo. Aluminium's coherent twin resisted 9 times as much as in its one measurement, in each of two programs. Earlier studies by this method missed too, as real boundaries in bulk metals resisted more than the calculated ones."}, {"for": ["Pt (fcc)"], "about": "The resistance leaves out the perfect crystals' ballistic one. This method missed its lab check. As a share of what measured polycrystals show for each boundary crossed, which is itself uncertain by up to twofold, the median resistance of clean coincidence boundaries was about 90% in Al, 20% in Cu and 20% in Ni. Against less certain measurements it was about 50% in Au and 80% in Mo. Aluminium's coherent twin resisted 9 times as much as in its one measurement, in each of two programs. Earlier studies by this method missed too, as real boundaries in bulk metals resisted more than the calculated ones."}, {"for": ["RuAl (CsCl type)"], "about": "Landauer transmission from plane-wave DFT, in r²SCAN, PBEsol and LDA, across one flat, ordered boundary that r²SCAN relaxed from potentials' proposals. The resistance leaves out the perfect crystals' ballistic one. We found no usable measurement of the resistance of a boundary or fault in such a compound. On elemental metals' clean boundaries this method missed its lab check, as in earlier studies, since real polycrystals resisted up to several times as much."}], "members": [{"member": "Cu (fcc)", "r²SCAN": 0.142, "PBEsol": 0.141, "LAK": 0.147}, {"member": "Ag (fcc)", "r²SCAN": 0.135, "PBEsol": 0.145, "LAK": 0.13}, {"member": "Al (fcc)", "r²SCAN": 0.371, "PBEsol": 0.326, "LAK": 0.383}, {"member": "Al3Sc (L12)", "r²SCAN": 1.79, "PBEsol": 1.74, "LAK": 1.81}, {"member": "Au (fcc)", "r²SCAN": 0.163, "PBEsol": 0.175, "LAK": 0.152, "PBEsol+SOC": 0.199}, {"member": "Co (fcc)"}, {"member": "CoAl (CsCl type)"}, {"member": "CoSi2 (fluorite)", "r²SCAN": 2.07, "PBEsol": 1.98, "LAK": 2.17}, {"member": "Ir (fcc)", "note": "In the transmission's longer slab r²SCAN leaves a force of 0.14 eV/Å on a relaxed atom.", "r²SCAN": 0.644, "PBEsol": 0.624, "LAK": 0.681, "PBEsol+SOC": 0.658}, {"member": "IrAl (CsCl type)", "note": "In r²SCAN, PBEsol and LAK: a crystal's potential in the slab strays from its bulk's by over 0.15 eV somewhere, so the slab may be too short. In the transmission's longer slab r²SCAN leaves a force of 0.16 eV/Å on a relaxed atom.", "r²SCAN": 9.48, "PBEsol": 9.02, "LAK": 10.2, "PBEsol+SOC": 10.3}, {"member": "Mo (bcc)", "note": "In the transmission's longer slab r²SCAN leaves a force of 0.11 eV/Å on a relaxed atom.", "r²SCAN": 0.805, "PBEsol": 0.766, "LAK": 0.855}, {"member": "Nb (bcc)", "r²SCAN": 0.557, "PBEsol": 0.537, "LAK": 0.578}, {"member": "Ni (fcc)"}, {"member": "NiAl (CsCl type)", "r²SCAN": 0.856, "PBEsol": 0.822, "LAK": 0.905}, {"member": "NiSi2 (fluorite)", "r²SCAN": 3.8, "PBEsol": 3.23, "LAK": 4.24}, {"member": "Pd (fcc)"}, {"member": "Pt (fcc)"}, {"member": "Rh (fcc)", "note": "In the transmission's longer slab r²SCAN leaves a force of 0.10 eV/Å on a relaxed atom.", "r²SCAN": 0.42, "PBEsol": 0.421, "LAK": 0.418}, {"member": "RhAl (CsCl type)", "r²SCAN": 5.42, "PBEsol": 5.11, "LAK": 5.99}, {"member": "RuAl (CsCl type)", "note": "In PBEsol and LDA: the program warned of lost moment.", "r²SCAN": 1.24, "PBEsol": 1.06, "LDA": 1.05}, {"member": "TiN (rock salt)", "note": "In the transmission's longer slab r²SCAN leaves a force of 0.16 eV/Å on a relaxed atom.", "r²SCAN": 0.942, "PBEsol": 0.939, "LAK": 0.938}, {"member": "V (bcc)"}, {"member": "W (bcc)", "note": "In the transmission's longer slab r²SCAN leaves a force of 0.11 eV/Å on a relaxed atom.", "r²SCAN": 1.48, "PBEsol": 1.32, "LAK": 1.89, "PBEsol+SOC": 1.55}]}]}